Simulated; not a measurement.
{"title": "AlCH₃(g) → AlCH₃*, on AlN(0001)-2×2 with Al adatoms", "sort": "adsorption of a growth species", "process": "epitaxy on AlN from the vapour, or its doping, pretreatment or contamination", "equation": "AlCH₃(g) → AlCH₃*", "surface": "AlN(0001)-2×2 with Al adatoms: the face that ends in Al, with one adatom over a second-layer atom (the T4 site) and one rest atom in each 2×2 unit. It is clean. In the equation, * marks a group on the surface.", "molecules": ["monomethylaluminium"], "series": [{"series": "adsorption of a growth species, as the reaction changes (crystal: AlN; face: (0001)-2×2 with metal adatoms; cover: none)", "what_changes": "the reaction", "here": "AlCH₃(g) → AlCH₃*"}, {"series": "adsorption of a growth species, as the crystal changes (reaction: AlCH₃(g) → AlCH₃*; face: (0001)-2×2 with metal adatoms; cover: none)", "what_changes": "the crystal", "here": "AlN"}, {"series": "adsorption of a growth species, as the face changes (reaction: AlCH₃(g) → AlCH₃*; crystal: AlN; cover: none)", "what_changes": "the face", "here": "(0001)-2×2 with metal adatoms"}], "method": {"slab": "The slab has 8 atomic layers, and was built at the bulk's r²SCAN+rVV10 lattice constants. Its lowest two layers are held, as is the underside's ending of H on three dangling bonds in four and BF₃ on the fourth. The top's reconstruction and cover were chosen, and weren't tested against others. For this record DFT relaxed all but the 45 held atoms of the slab's 120 (Al₅₁B₃N₄₈H₉F₉), in a periodic cell of 10.75 by 10.75 Å at 120° (1.00 nm²) that is 27.5 Å high.", "dft": "Plane-wave PAW DFT in our DFT code, with a cutoff of 570 eV (around which the plane waves fade out), a 2×2 mesh of k-points shifted from Γ by 0.5 and 0.5 of a step, Gaussian smearing of 0.02 eV and a dipole correction. Each gas is one molecule in a box, at the same cutoff. Structures were converged on r²SCAN+rVV10's own forces, to 0.03 eV/Å unless a doubt says otherwise, by our optimiser, in which a learned potential only chooses the next point. Each energy is then a single point with a search for lower electronic states, magnetic ones included. The values in HSE06-D3(BJ), rev-vdW-DF2, RPBE and ωB97M-V are such single points on r²SCAN+rVV10's structures, and not those methods' own minima or saddles. RPBE has no dispersion term, so can put a state that dispersion binds, as it does a large adsorbed molecule, far too high.", "search": "Where a state's sites or forms were searched, that was done with the potential PET-MAD (PET-MAD-S 1.6, learned from r²SCAN without spin), with D3(BJ) added. DFT relaxed the lowest few, and its lowest is given, passing over any that were seen to have split or swapped atoms. A lower form may exist."}, "known_errors": ["This sort of step hasn't been checked against measurements. Where 17 of our saddles' energies from the gas were set against experiments, mostly for small molecules on silicon and metals, r²SCAN+rVV10 was off by 0.38 eV on average (70% of their mean size), and too low in 16. On the same structures the error was 0.30 eV (55%) in rev-vdW-DF2, 0.28 eV (51%) in RPBE.", "On our structures, mostly of non-metals, VASP's single points repeated 133 of r²SCAN+rVV10's barriers to 0.008 eV on average (1% of their mean size), and 159 reaction energies to 0.012 eV (1%). A finer k-mesh moved such values by under 0.01 eV on average (under 1%), and by 0.17 eV at most.", "Energies are electronic ones, extrapolated to no smearing, with no zero-point, thermal or entropy terms and no spin–orbit coupling. They hold for this slab and coverage, and the slab's size wasn't varied for this case."], "values": [{"quantity": "adsorption energy", "definition": "The energy with the molecule in the lowest place that was found, less that of the surface and the molecule apart, so it's negative where it binds. No path from the gas was calculated.", "eV": {"r²SCAN+rVV10": -3.08, "HSE06-D3(BJ)": -3.21, "rev-vdW-DF2": -2.75, "RPBE": -2.43}, "agreement": "The slab's 3 methods with dispersion agree on the sign, and span 0.46 eV, or 15% of r²SCAN+rVV10's value. RPBE, without dispersion, has the same sign as r²SCAN+rVV10."}], "states": {"about": "All of these are r²SCAN+rVV10's, unless a key names another method. An atom's number is its place in the cell, and a bonded neighbour is any atom within about 1.3 times the sum of the covalent radii, which at a saddle can be a mere contact. Bader's charges are left out where their basins were doubtful, and on a slab with covalent bonds between like atoms, where their signs can mislead. Löwdin's are on another scale, and are too positive by the electrons that their orbitals miss, as their mean shows. A slab's gap and edges are those of the whole thin slab at its k-points, surface states and underside included, so they aren't the material's own. Those points omit Γ, so they can overstate even the slab's gap, and serve only to compare states. Where a molecule has no bound empty level, its LUMO is a state of its box. The dipole is the whole cell's, and is positive where its positive end is on top.", "each": [{"state": "the surface", "formula": "Al₅₁B₃N₄₈H₉F₉", "forms_relaxed_by_dft": 1, "loewdin_charges_e": {"mean of all atoms": 0.03}, "gap_eV": {"r²SCAN+rVV10": 1.52, "HSE06-D3(BJ)": 1.89}, "band_edges_from_the_vacuum_eV": {"r²SCAN+rVV10": {"highest_filled": -4.49, "lowest_empty": -2.97}, "HSE06-D3(BJ)": {"highest_filled": -4.64, "lowest_empty": -2.75}}, "dipole_e_Å": 0.71}, {"state": "AlCH₃ in the gas", "formula": "AlCH₃", "bonded_neighbours_Å": {"Al1": "C2 1.98", "C2": "H4 1.10, H3 1.10, H5 1.10, Al1 1.98"}, "bader_charges_e": {"Al1": 0.81, "C2": -0.78}, "loewdin_charges_e": {"Al1": 0.45, "C2": -0.89, "mean of all atoms": 0.03}, "homo_lumo_gap_eV": {"r²SCAN+rVV10": 2.89, "HSE06-D3(BJ)": 3.46}}, {"state": "AlCH₃ on the surface", "formula": "Al₅₂B₃CH₁₂N₄₈F₉", "forms_relaxed_by_dft": 5, "bonded_neighbours_Å": {"Al121": "C122 1.97, Al3 2.52, Al119 2.60, Al1 3.08, Al6 3.08", "C122": "H124 1.09, H123 1.09, H125 1.09, Al121 1.97"}, "loewdin_charges_e": {"Al121": 0.36, "C122": -0.81, "mean of all atoms": 0.03}, "gap_eV": {"r²SCAN+rVV10": 1.14, "HSE06-D3(BJ)": 1.52}, "band_edges_from_the_vacuum_eV": {"r²SCAN+rVV10": {"highest_filled": -4.22, "lowest_empty": -3.07}, "HSE06-D3(BJ)": {"highest_filled": -4.36, "lowest_empty": -2.84}}, "dipole_e_Å": 0.75, "positions_Å": "Al1 3.55 0.02 16.13; Al3 0.91 1.55 16.18; Al6 3.55 3.08 16.14; Al119 4.69 1.55 18.03; Al121 2.11 1.55 18.40; C122 1.98 1.50 20.37; H123 1.93 0.46 20.70; H124 2.80 1.98 20.91; H125 1.05 1.99 20.67"}]}, "run_times": ["relaxations with the learned potential PET-MAD and D3(BJ) (125 atoms): 227 s on 8 vCPUs (AMD EPYC).", "r²SCAN+rVV10 relaxation in our DFT code, with the learned potential PET-MAD choosing the steps, 6 runs (120 to 125 atoms): 83 to 176 s each on 16 vCPUs (AMD EPYC, Intel Xeon, Intel Xeon 6975P-C).", "r²SCAN+rVV10 single point in our DFT code, with a search for lower electronic states, 6 runs (120 to 125 atoms): 122 to 551 s each on 16 vCPUs (AMD EPYC, Intel Xeon).", "rev-vdW-DF2 single point in our DFT code, with a search for lower electronic states, 2 runs (120 to 125 atoms): 127 to 201 s each on 16 vCPUs (AMD EPYC, AMD EPYC 9755).", "RPBE single point in our DFT code, with a search for lower electronic states, 2 runs (120 to 125 atoms): 93 to 129 s each on 16 vCPUs (AMD EPYC, Intel Xeon).", "HSE06-D3(BJ) single point in our DFT code, with a search for lower electronic states, 2 runs (120 to 125 atoms): 398 to 775 s each on 16 vCPUs (AMD EPYC, Intel Xeon).", "ωB97M-V single point in our DFT code, with a search for lower electronic states (120 atoms): 1,648 s on 16 vCPUs (AMD EPYC).", "r²SCAN+rVV10 relaxation of a molecule in our DFT code, with the learned potential PET-MAD choosing the steps (5 atoms): 22 s on 8 vCPUs (AMD EPYC).", "r²SCAN+rVV10 single point of a molecule in our DFT code, with a search for lower electronic states (5 atoms): 33 s on 8 vCPUs (AMD EPYC).", "rev-vdW-DF2 single point of a molecule in our DFT code, with a search for lower electronic states (5 atoms): 14 s on 8 vCPUs (AMD EPYC).", "RPBE single point of a molecule in our DFT code, with a search for lower electronic states (5 atoms): 26 s on 8 vCPUs (Intel Xeon).", "HSE06-D3(BJ) single point of a molecule in our DFT code, with a search for lower electronic states (5 atoms): 14 s on 8 vCPUs (AMD EPYC).", "ωB97M-V single point of a molecule in our DFT code, with a search for lower electronic states (5 atoms): 36 s on 8 vCPUs (AMD EPYC)."]}